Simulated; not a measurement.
{"formula": "Mo0.111W0.889Se2", "space_group": "P6_3/mmc", "property": "random alloy", "of": {"alloy": "Mo1-xWxSe2", "x": 0.889}, "method": {"name": "r²SCAN+rVV10 on a special quasirandom cell of 108 atoms, at 0 K and without the entropy of mixing; the gap is HSE06's without spin–orbit coupling, self-consistent on one k-point, plus what a dense mesh adds in the end members, and with degenerate band edges averaged", "program": "The DFT code, and icet 4.0 for the arrangement", "known_error": "In our tests on 150 semiconductors to which it gave 1 to 4 eV, HSE06 missed the measured gap by 0.3 eV on average, and was up to about 1 eV too narrow in ionic ones."}, "notes": ["In our tests two codes' mixing energies differed by up to 1.3 meV per atom, which here would be 0.04 eV in the interaction parameter.", "The cell holds only 4 Mo atoms, so it is a rough stand-in for a random alloy, above all for the bowing.", "The distances are means over each shared site's 6 nearest atoms.", "The formation energy is relative to bcc W, bcc Mo and trigonal Se.", "Our list of phases has no other structure of this formula, so none was compared.", "Coordinates of k are in the reciprocal axes of the conventional cell."], "structure": {"cell": {"a": 3.301, "c": 13.136}, "sites": [[{"Mo": 0.111, "W": 0.889}, "2c", "1/3", "2/3", 0.25], ["Se", "4f", "1/3", "2/3", 0.6233]], "relaxed_in": "r²SCAN+rVV10", "starting_structure": "one between the relaxed MoSe2 and WSe2, both begun in the structure of MoSe2, which is a calculated one from the Materials Project"}, "values": {"band_gap_eV": 1.48, "band_gap_with_spin_orbit_eV": 1.41, "gap_type": "indirect", "valence_top_at": "Γ", "conduction_bottom_at": "near k = (0.18, 0.18, 0)", "least_direct_gap_eV": 1.92, "gaps_to_the_conduction_edge_at_other_points_eV": {"K": 1.71}, "bowing_at_this_x_eV": 0.06, "end_members_gaps_in_this_structure_eV": {"MoSe2": 1.39, "WSe2": 1.5}, "mixing_energy_meV_per_atom": -0.5, "interaction_parameter_eV_per_shared_site": -0.016, "formation_energy_eV_per_atom": -0.63, "density_g_per_cm3": 8.9, "volume_Å3_per_atom": 20.66, "volume_above_vegards_law_percent": 0.0, "mean_nearest_neighbour_distances_Å": {"Mo–Se": 2.53, "W–Se": 2.53}}, "ground_state": {"method": "r²SCAN+rVV10", "program": "dft", "energy_above_hull_meV_per_atom": 0}, "notes_on_the_results": {"notes": ["The gap with spin–orbit coupling is HSE06's, less the 0.07 eV that the coupling takes from r²SCAN+rVV10's gap in this cell.", "The structure is the supercell's average, in MoSe2's symmetry, and the atoms lie up to 0.01 Å from its sites. A learned potential took the relaxation's first steps, and DFT finished it."]}, "run_times": {"this_property": ["r²SCAN+rVV10 single point, 4 runs (6 atoms): from 15 s (144 k-points) to 26 s (98 k-points, spin-polarised) on 4 vCPUs, summing to 76 s.", "r²SCAN+rVV10 relaxation, 6 runs (6 atoms): from 12 s (98 k-points, 2 steps) to 2.2 min (98 k-points, 12 steps) on 4 vCPUs, summing to 4.8 min.", "r²SCAN+rVV10 relaxation (108 atoms, 2×2×2 k-mesh, 5 steps): 63 min on 16 vCPUs (Intel Xeon).", "r²SCAN+rVV10 single point with band energies, 7 runs (6 atoms): from 7 s (300 k-points, bands at 8 k-points) to 14 s (98 k-points, bands at 70 k-points) on 4 vCPUs, summing to 73 s.", "r²SCAN+rVV10 single point with band energies (108 atoms, 1 k-point, bands at 5 k-points): 11 min on 16 vCPUs (Intel Xeon).", "The learned potential PET-MAD, first guess at the structure, which DFT may not use (6 atoms): 13 s on 4 vCPUs (Intel Xeon).", "The learned potential PET-MAD, relaxations of the shaken end members, with the choice of their supercell (108 atoms): 33 s on 4 vCPUs (Intel Xeon).", "HSE06 single point with band energies, 4 runs (6 atoms, bands at 3 k-points): from 32 s to 64 s (both of those: 128 k-points) on 16 vCPUs, summing to 3.1 min.", "icet and the learned potential PET-MAD, search for a special quasirandom structure, and its relaxation to start DFT from (108 atoms): 29 s on 4 vCPUs (Intel Xeon).", "r²SCAN+rVV10+SOC single point with band energies, 2 runs (6 atoms, 18 k-points, bands at 3 k-points): 32 to 45 s each on 4 vCPUs.", "r²SCAN+rVV10+SOC single point with band energies (108 atoms, 1 k-point, bands at 2 k-points): 39 min on 32 vCPUs (AMD EPYC).", "HSE06 single point with unfolded bands (108 atoms, 1 k-point, bands at 3 k-points): 45 min on 32 vCPUs (AMD EPYC).", "Together these used 66 vCPU-hours.", "Its runs, timed or not, include those on its pure end members."]}}